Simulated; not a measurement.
{"property": "migration barrier of a dopant or an impurity", "host": "WS2", "host_structure": "bulk 2H", "guest": "Cr", "defect": "interstitial Cr", "charge": 1, "unpaired_electrons": 5, "choice_of_charge": "A rough first look in r²SCAN tried the charges +3, +2, +1 and 0, and set aside +3, for which it had no lowest form that held its carriers. This one was taken as the lowest of the rest over part of the gap. It needn't be the stable one at a given Fermi level.", "definition": "The highest point of the lowest path that was found on which the guest can travel without end in at least one direction, counted from the defect's lowest form (a form is a relaxed local minimum), at a fixed charge and spin. As for diffusion in equilibrium, the path needn't pass through that form, though a guest that starts there has to get out of it first. The guest may take a host atom's site while that atom stays beside it (within 3.3 Å for the lowest form, unless the path has a lower one, and about 4.7 Å on the way, or 0.3 Å more in the larger cell). It leaves out the energy to form the defect, and any trapping at others.", "method": "Plane-wave PAW DFT in our DFT code, on the host's measured lattice (Schutte et al., 1987, doi:10.1016/0022-4596(87)90057-0), with the supercell fixed and all atoms free, but for one far atom in each layer, whose two coordinates along the layer were fixed to keep the layers in register. Forms were relaxed from many starts and joined by climbing-image elastic bands, in r²SCAN at 420 eV, in 72 sites with one mean-value k-point. The search then went on from its low forms and hops in 192 sites with one mean-value k-point. In all it took 60 relaxations and 18 bands in r²SCAN. r²SCAN's barrier is from single points on the deciding structures, at 520 eV with 2×2×2 k-points. HSE06's adds to each of those the change from r²SCAN to HSE06 in the 72-site cell, where both relaxed the forms and the bands. HSE06 had no search of its own. The number of unpaired electrons was held, and a path on which it changes could be lower. A charged cell has a uniform background, and no correction, which would nearly cancel in a barrier. There is no zero-point, thermal, spin–orbit or added dispersion term.", "known_errors": "Against measured barriers of interstitials, r²SCAN missed 13 in covalent semiconductors, mostly silicon, by 0.11 eV on average (at worst 0.75 too low); 5 of H, Li and He in TiO₂, SnO₂ and In₂O₃ by 0.42 eV on average (at worst 1.15 too low); and 10 loosely measured ones, most in nitrides, by 0.43 eV on average (at worst 1.15 too low). HSE06 did about as well. None was of a halogen or in HfO₂, ZrO₂ or Al₂O₃, and a measured barrier can include trapping or be along a harder direction. The search can miss a lower form or path. A second one, with other random starts and twice the effort, moved 3 of 97 barriers by over 0.1 eV. VASP, on the same structures, came within 0.02 eV of 18 r²SCAN barriers of closed-shell defects in hosts with a gap, on average, and 0.11 at worst.", "migration_barrier_eV": {"r2SCAN": 0.67, "HSE06": 0.56}, "r2SCAN_barrier_is_for_travel": "within the (0 0 1) plane", "directions": {"about": "These are r²SCAN's as relaxed, and those by extent count from form A. Directions and planes are in the conventional cell, and stand for their equivalents, which together may span more dimensions than one path does. All but the lowest had a lighter search, and so are upper bounds.", "r2SCAN_barriers_by_extent_of_travel_eV": {"within the (0 0 1) plane": 0.68}}, "path": {"about": "Structures and energies here are r²SCAN's as relaxed, before the final single points, and energies count from form A. A letter stands for all of a form's copies by symmetry, and a hop may be taken either way. Up to five of the lowest forms are listed, with those on the path. Other atoms than those named may lie well off their sites.", "forms": {"A": {"r2SCAN_energy_eV": 0.0, "is": "Cr between the sites. Nearest to the guest are 6 S at 2.44 Å."}, "B": {"r2SCAN_energy_eV": 0.35, "is": "Cr between the sites. Nearest to the guest are 4 S at 2.20 to 2.29 Å."}}, "hops": [{"hop": 1, "between": ["A", "B"], "largest_moves": "Cr by 1.9 Å", "r2SCAN_energies_along_it_eV": [0.0, 0.27, 0.68, 0.45, 0.35], "is_the_highest": true}], "a_sequence_of_hops_that_repeats": [1, 1], "at_the_highest_saddle": "Nearest to the guest are 3 S at 2.21 to 2.25 Å."}, "r2SCAN_as_relaxed_by_sites_in_the_supercell_eV": {"72": 0.74, "192": 0.68, "72, for the larger cell's form and saddle": 0.73}, "structures": {"about": "The cells are the host's measured ones. The atoms are those within 4.5 Å of the guest, in Å from it, as r²SCAN relaxed them. The saddle needn't lie beside the lowest form.", "space_group": "P6_3/mmc (194)", "conventional_cell_ang": [[3.153, 0.0, 0.0], [-1.577, 2.731, 0.0], [0.0, 0.0, 12.323]], "supercell_ang": [[12.612, 0.0, 0.0], [-6.306, 10.922, 0.0], [0.0, 0.0, 24.646]], "lowest_form": ["Cr 0.00 0.00 0.00", "S 0.00 1.85 1.59", "S 1.60 -0.93 1.59", "S 0.00 -1.85 -1.59", "S -1.60 0.93 -1.59", "S -1.60 -0.93 1.59", "S 1.60 0.93 -1.59", "W 1.59 0.91 3.14", "W -1.59 0.91 3.14", "W 0.00 -1.83 3.14", "W -1.59 -0.92 -3.14", "W 1.59 -0.92 -3.15", "W 0.00 1.83 -3.15", "S 3.15 1.82 1.56", "S -3.15 -1.82 -1.56", "S -3.15 1.82 1.56", "S 3.15 -1.82 -1.56", "S 0.00 3.64 -1.56", "S 0.00 -3.64 1.56"], "highest_saddle": ["Cr 0.00 0.00 0.00", "S 0.76 0.44 -2.03", "S 0.66 -1.58 1.47", "S -1.03 1.36 1.46", "S 2.20 1.27 1.36", "S -0.85 -2.29 -1.83", "S -2.41 0.41 -1.83", "W 0.62 0.36 2.97", "S -2.49 -1.44 1.41", "S 2.27 -2.31 -1.83", "S -0.87 3.12 -1.83", "W 0.71 -1.44 -3.46", "W -0.89 1.34 -3.46", "W -0.95 -2.38 3.00", "W -2.54 0.37 3.00", "S 3.85 0.41 -1.84", "S 2.28 3.13 -1.84", "S 3.80 -1.46 1.38", "S 0.64 4.02 1.38", "W 2.34 1.35 -3.46", "W -2.45 -1.41 -3.39", "W 2.26 -2.38 2.99", "W -0.93 3.15 2.99"]}, "warnings_in_any_run_including_those_set_aside": {"cutoff_below_recommended": "The cutoff of 420 eV is below the recommended 500 eV.", "changed_spin": "The magnetic moment of an atom or the cell changed by 0.2 Bohr magnetons between two SCF runs.", "changed_orbitals": "An atom's p, d or f electrons moved to other orbitals or atoms between two SCF runs.", "neb_end_point": "The last end point has a residual force of 0.103 eV/Å, so the barrier from this end point is underestimated.", "neb_electronic_states": "The barrier may be based on energies from two different electronic states."}, "run_times": ["a first look at one charge, with several r²SCAN relaxations side by side, in our DFT code (73 atoms): 679 s on 16 vCPUs (AMD EPYC).", "a stretch of the search, which is many r²SCAN relaxations and elastic bands, in our DFT code (73 atoms): 4,209 s on 16 vCPUs (AMD EPYC).", "r²SCAN single point, in our DFT code, 2 runs (73 atoms): 32 to 33 s each on 16 vCPUs (AMD EPYC).", "a stretch of the search, which is many r²SCAN relaxations and elastic bands, in our DFT code (193 atoms): 4,098 s on 32 vCPUs (AMD EPYC).", "r²SCAN single point, at the higher cutoff and on the finer mesh, in our DFT code, 2 runs (193 atoms): 526 to 575 s each on 16 vCPUs (AMD EPYC).", "relaxations in r²SCAN and then in HSE06, in our DFT code (73 atoms): 145 s on 16 vCPUs (AMD EPYC).", "elastic bands in r²SCAN and then in HSE06, with their ends' relaxations, in our DFT code (73 atoms): 1,081 s on 16 vCPUs (AMD EPYC).", "HSE06 single point, in our DFT code (73 atoms): 340 s on 16 vCPUs (AMD EPYC)."]}